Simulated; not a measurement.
{"material": "amorphous Si₇₄Zn₂₀Ti₆ oxide", "family": "silicate glasses and oxynitrides", "design": {"base": "Si", "second": "Ti", "second_percent": 6, "third": "Zn", "third_percent": 20, "fourth": null, "fourth_percent": 0, "nitrogen": 0}, "nominal_atomic_percent": {"O": 64.29, "Si": 26.43, "Ti": 2.14, "Zn": 7.14}, "method": "One cell of this glass, which learned potentials quenched from the melt and DFT then relaxed. One cell's values scatter about the glass's. Springs kept the hot anions from pairing. So fast a quench leaves more disorder than a real glass has, and the composition may really crystallise or unmix. VASP then calculated the cells in r²SCAN+rVV10 at one k-point, without spin. A cell counts as relaxed if no force is over 0.15 eV/Å. A learned potential proposes how the ions follow a strain or a field, and directions in which it slides are pinned. That can leave one cell's modulus a fifth too high. The moduli are Voigt's averages, an upper bound. Neighbours are counted within 1.32 times the cation's usual distance to its three nearest anions, and their means are over the cations. The mean bond length averages each kind of bond's median. The formation energy is from the elements' crystals and molecules, whose runs had their own cutoff and k-meshes, with no correction. The electrons' responses are plain r²SCAN's. The spectrum is of independent electrons on a finer mesh, with the empty bands raised by HSE06's shift. Tauc's line is fitted where α is 30,000 to 100,000 per cm, and no gap is given where it ends well below the cells' lowest transitions. The index is at 633 nm, from ε∞ in a finite field, with that spectrum's dispersion.", "check_against_measurements": {"summary": "Against measurements on dense films and bulk glasses of oxides and oxynitrides, this method's mean error, and its root-mean-square error in a change, were: density 1% low and 5% (45 cases); Young's modulus 18% low and 21% (29 cases); index 1% high and 3% (34 cases); dielectric constant κ 3% low and 37% (76 cases); Tauc gap 13% low and 23% (31 cases, and 1 with no value). Over amorphous materials of all sorts, they were 1% high and 2% for 50 bond lengths, and 1% high and 13% for 53 coordination numbers. No formation energy or thermal conductivity was compared.", "properties": {"density": {"bar": "met", "least_change_taken_as_resolved": "12%"}, "Young's modulus": {"bar": "missed, with an error in a change of 21% (23% among films), against a bar of 11% and 64% for predicting no change", "least_change_taken_as_resolved": "26%"}, "refractive index": {"bar": "missed, with an error in a change of 4.1% among films, against a bar of 3.5% and 19% for predicting no change", "least_change_taken_as_resolved": "7%"}, "dielectric constant κ": {"bar": "missed, with an error in a change of 37% (45% among films), against a bar of 15% and 90% for predicting no change", "least_change_taken_as_resolved": "45%"}, "Tauc gap": {"bar": "missed, with an error in a change of 23%, against a bar of 9% and 39% for predicting no change", "least_change_taken_as_resolved": "26%"}, "mean bond length": {"bar": "missed, with an error in a change of 2.7% among films, against a bar of 2% and 22% for predicting no change", "least_change_taken_as_resolved": "4%"}, "mean coordination number": {"bar": "missed, with an error in a change of 13% (15% among films), against a bar of 10% and 69% for predicting no change", "least_change_taken_as_resolved": "17%"}}}, "atoms_in_the_cell": {"O": 65, "Si": 26, "Ti": 3, "Zn": 7}, "density_g_per_cm3": 2.928, "youngs_modulus_gpa": 76.95, "mean_coordination": 4.0, "mean_bond_length_angstrom": 1.706, "formation_energy_ev_per_atom": -2.759, "bulk_modulus_gpa": 48.857, "shear_modulus_gpa": 31.091, "failures": [], "structure_from_the_learned_potential": {"cubic_cell_side_angstrom": 11.071, "positions_angstrom": {"O": [[5.135, 3.181, 9.56], [0.549, 8.574, 4.461], [9.356, 1.194, 0.213], [4.336, 7.673, 8.381], [8.561, 8.028, 1.794], [3.049, 8.685, 4.315], [1.828, 8.892, 1.978], [6.401, 5.94, 2.125], [1.505, 3.805, 5.961], [1.461, 8.446, 9.932], [1.167, 8.544, 7.243], [5.865, 4.543, 5.08], [7.7, 10.255, 0.523], [5.189, 7.191, 4.944], [10.172, 10.101, 1.427], [3.233, 2.494, 7.832], [0.612, 1.19, 1.644], [7.833, 0.314, 9.257], [9.342, 0.025, 5.78], [7.755, 6.654, 6.189], [7.568, 4.241, 7.249], [8.86, 5.346, 1.7], [4.57, 3.133, 0.926], [0.776, 6.35, 5.742], [7.296, 3.486, 2.711], [6.778, 11.043, 5.788], [9.447, 5.537, 8.034], [0.179, 3.705, 8.536], [2.932, 1.625, 2.973], [0.474, 10.949, 10.422], [10.313, 10.486, 8.053], [6.667, 1.639, 0.194], [3.649, 2.542, 5.433], [4.722, 7.917, 2.403], [10.092, 3.537, 5.841], [3.242, 5.676, 5.508], [0.674, 5.684, 10.316], [6.915, 4.236, 0.2], [2.375, 10.7, 8.474], [4.773, 0.556, 8.31], [7.031, 6.433, 8.777], [9.234, 1.892, 7.759], [9.902, 7.991, 6.271], [0.564, 2.256, 4.017], [0.386, 1.376, 6.497], [5.139, 5.218, 7.177], [4.147, 3.874, 3.258], [3.958, 5.705, 1.254], [9.26, 6.754, 3.94], [8.033, 8.942, 4.793], [6.888, 9.088, 8.428], [5.582, 7.409, 11.049], [9.471, 8.622, 10.439], [1.417, 10.821, 3.749], [2.039, 3.992, 1.669], [3.247, 1.415, 10.213], [5.354, 9.747, 4.079], [5.374, 1.369, 3.876], [4.224, 0.25, 5.975], [4.051, 9.945, 10.41], [2.531, 3.952, 9.841], [10.897, 6.815, 1.636], [8.023, 0.142, 3.462], [1.933, 5.612, 7.913], [5.738, 2.419, 6.842]], "Si": [[8.123, 10.549, 4.897], [1.877, 5.317, 6.261], [5.21, 6.748, 1.39], [0.407, 2.712, 5.546], [4.846, 5.75, 5.612], [3.666, 0.058, 9.407], [1.714, 9.239, 3.537], [3.546, 2.786, 9.396], [4.574, 8.333, 3.951], [7.935, 5.867, 7.606], [10.071, 0.7, 7.052], [8.722, 7.56, 5.25], [10.714, 0.366, 0.659], [4.023, 2.398, 3.89], [4.216, 1.718, 6.789], [5.381, 0.043, 4.89], [8.935, 9.241, 0.817], [9.412, 6.739, 2.317], [7.37, 4.7, 1.715], [5.851, 3.045, 11.015], [1.373, 1.209, 3.073], [0.414, 7.921, 5.942], [6.08, 3.97, 6.616], [3.619, 4.186, 1.742], [7.872, 0.634, 10.82], [1.267, 4.717, 9.173]], "Ti": [[9.672, 3.688, 7.591], [5.842, 7.77, 9.232], [0.867, 9.927, 8.934]], "Zn": [[6.479, 10.922, 7.922], [2.497, 7.613, 8.359], [7.388, 1.759, 3.021], [8.688, 9.574, 8.914], [11.029, 7.45, 10.746], [0.904, 5.31, 1.22], [2.78, 9.257, 0.482]]}}, "structure_relaxed_by_dft": {"cubic_cell_side_angstrom": 11.039, "positions_angstrom": {"O": [[5.127, 3.177, 9.52], [0.523, 8.563, 4.449], [9.326, 1.192, 0.214], [4.334, 7.667, 8.297], [8.52, 8.003, 1.807], [3.027, 8.651, 4.312], [1.823, 8.868, 1.963], [6.383, 5.932, 2.102], [1.509, 3.798, 5.95], [1.481, 8.42, 9.912], [1.163, 8.526, 7.228], [5.869, 4.535, 5.075], [7.663, 10.222, 0.525], [5.188, 7.184, 4.942], [10.141, 10.071, 1.43], [3.211, 2.483, 7.815], [0.613, 1.202, 1.628], [7.811, 0.306, 9.22], [9.321, 0.021, 5.754], [7.713, 6.629, 6.193], [7.551, 4.226, 7.257], [8.845, 5.327, 1.698], [4.564, 3.128, 0.923], [0.771, 6.339, 5.721], [7.251, 3.472, 2.691], [6.758, 11.011, 5.768], [9.44, 5.529, 8.017], [0.191, 3.677, 8.518], [2.938, 1.626, 2.958], [0.482, 10.91, 10.389], [10.286, 10.447, 8.028], [6.642, 1.63, 0.194], [3.641, 2.536, 5.423], [4.694, 7.89, 2.396], [10.06, 3.53, 5.83], [3.24, 5.672, 5.491], [0.664, 5.668, 10.303], [6.915, 4.229, 0.179], [2.377, 10.677, 8.436], [4.768, 0.558, 8.275], [7.011, 6.405, 8.787], [9.199, 1.881, 7.736], [9.859, 7.966, 6.277], [0.569, 2.258, 4.004], [0.398, 1.369, 6.484], [5.116, 5.198, 7.177], [4.142, 3.888, 3.249], [3.936, 5.694, 1.22], [9.225, 6.715, 3.951], [7.998, 8.91, 4.78], [6.875, 9.051, 8.373], [5.547, 7.415, 11.004], [9.436, 8.587, 10.416], [1.415, 10.796, 3.732], [2.022, 3.971, 1.673], [3.253, 1.402, 10.197], [5.332, 9.728, 4.048], [5.369, 1.38, 3.868], [4.194, 0.238, 5.953], [4.065, 9.894, 10.361], [2.533, 3.948, 9.835], [10.871, 6.813, 1.656], [8.003, 0.139, 3.433], [1.93, 5.599, 7.899], [5.727, 2.401, 6.826]], "Si": [[8.102, 10.516, 4.869], [1.875, 5.309, 6.245], [5.186, 6.737, 1.371], [0.411, 2.708, 5.535], [4.845, 5.74, 5.608], [3.667, 0.05, 9.378], [1.699, 9.212, 3.524], [3.536, 2.778, 9.376], [4.555, 8.311, 3.942], [7.918, 5.851, 7.612], [10.047, 0.695, 7.029], [8.681, 7.53, 5.251], [10.687, 0.365, 0.653], [4.017, 2.41, 3.88], [4.201, 1.702, 6.781], [5.358, 0.046, 4.873], [8.898, 9.211, 0.825], [9.383, 6.721, 2.33], [7.353, 4.69, 1.7], [5.842, 3.041, 10.976], [1.376, 1.215, 3.056], [0.401, 7.908, 5.93], [6.067, 3.955, 6.615], [3.602, 4.178, 1.729], [7.844, 0.627, 10.783], [1.266, 4.703, 9.161]], "Ti": [[9.647, 3.675, 7.582], [5.819, 7.755, 9.187], [0.875, 9.896, 8.9]], "Zn": [[6.477, 10.896, 7.871], [2.496, 7.584, 8.336], [7.315, 1.738, 2.986], [8.674, 9.526, 8.871], [11.0, 7.438, 10.73], [0.885, 5.295, 1.238], [2.777, 9.193, 0.454]]}}, "run_times": ["melt and quench on the learned potential PET-MAD-S 1.6 (with VASP's single points, to correct its pressure), 6 runs (98 to 101 atoms): 8,102 to 8,689 s each on 4 vCPUs (AMD EPYC).", "r²SCAN+rVV10 relaxation in VASP, 6 runs (98 to 101 atoms): 477 to 2,587 s each on 16 vCPUs (AMD EPYC).", "r²SCAN response to a field in VASP, 4 runs (98 atoms): 902 to 1,914 s each on 16 vCPUs (AMD EPYC, Intel Xeon).", "r²SCAN response to a field in VASP (again, by damped steps, as the Born charges had missed their sum rule), 3 runs (98 atoms): 1,598 to 2,423 s each on 16 vCPUs (AMD EPYC, Intel Xeon).", "r²SCAN+rVV10 force constants in VASP, 4 runs (98 atoms): 977 to 1,352 s each on 16 vCPUs (AMD EPYC, Intel Xeon).", "r²SCAN+rVV10 elastic constants in VASP, 6 runs (98 to 101 atoms): 1,661 to 3,390 s each on 16 vCPUs (AMD EPYC, Intel Xeon).", "HSE06 levels in VASP, 4 runs (98 atoms): 157 to 250 s each on 16 vCPUs (AMD EPYC).", "r²SCAN optical spectrum in VASP, 4 runs (98 atoms): 482 to 724 s each on 16 vCPUs (AMD EPYC)."]}